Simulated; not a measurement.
{"formula": "BeAs2", "space_group": "C2/c", "property": "point defect", "of": {"defect": "S on As's site", "site": ["As", "8f", 0.1691, 0.0627, 0.9273]}, "method": {"name": "r²SCAN supercell at one k-point, searched from several starting structures in PBEsol, corrected for its size, and set against HSE06's band edges", "program": "VASP 6.6.1, with our DFT code for the band edges and the permittivity, and pydefect 0.10.1 for the correction", "known_error": "Twenty donors' levels were 0.15 eV from measured ones on average, but the seven deeper than 0.1 eV were 0.4 off and the worst 1.4; formation energies were 0.5 eV off for Schottky and Frenkel pairs, nearly all in halides, and a like calculation of neutral oxygen vacancies was 0.8 eV off."}, "caution": "Some of these results are doubtful; see the notes after them.", "structure": {"cell": {"a": 10.694, "b": 10.692, "c": 8.369, "beta": 108.61}, "sites": [["Be", "8f", 0.0826, 0.1862, 0.0755], ["Be", "8f", 0.17, 0.4389, 0.4242], ["As", "4e", 0, 0.0746, 0.25], ["As", "4e", 0, 0.5503, 0.25], ["As", "8f", 0.0798, 0.3125, 0.5705], ["As", "8f", 0.1691, 0.0627, 0.9273], ["As", "8f", 0.2381, 0.3122, 0.2504]], "relaxed_in": "r²SCAN", "starting_structure": "a guess, made by putting other elements into another crystal's structure, and relaxing or resizing it with learned potentials"}, "values": {"host_band_gap_eV": 1.01, "stable_charges": [1, 0], "transition_levels": [{"charges": "+1/0", "above_valence_band_eV": 0.41, "below_conduction_band_eV": 0.6}], "formation_energy_with_fermi_level_at_valence_band_top_eV": {"+1": 1.51, "0": 1.92, "-1": 3.01}, "formation_energy_with_fermi_level_in_mid_gap_eV": 1.92, "growth_for_these_energies": {"favours_the_defect": "most", "chemical_potentials_from_elements_at_0_K_eV": {"S": -1.73, "As": 0.0}, "in_equilibrium_with": ["elemental As", "solid BeS from the Materials Project"]}, "unpaired_electrons": {"+1": 0, "0": 1}, "capture_of_a_carrier": {"charge_before": 1, "captures": "electron", "zero_phonon_line_eV": 0.6, "relaxation_energy_eV": 0.15, "mean_phonon_energy_meV": 26, "huang_rhys_factor": 5.9, "classical_barrier_to_nonradiative_capture_eV": 0.34, "emission_peak_if_radiative_eV": 0.45, "emission_width_at_300_K_eV": 0.22}}, "ground_state": {"method": "r²SCAN", "program": "our DFT code", "energy_above_hull_meV_per_atom": 0, "magnetic_order": "none"}, "notes_on_the_results": {"notes": ["Charges from +1 to −1 were calculated, in a supercell of 48 atoms whose images lie 9.9 Å apart. There, at one mean-value k-point, away from Γ, VASP relaxed 14 defect structures with PBEsol, and then, with r²SCAN, the best at each charge that the defect held. A relaxation stops, often at its first step in the second functional, once it is predicted to gain under 4 meV more in the first or 8 meV in the second, and that gain is counted. One that runs out of steps may have up to 50 meV left. The size correction (after Kumagai and Oba) uses a static permittivity of 11.5 to 12.0 by axis. Of three sites it is on the one that is lowest at a charge of +1, by 0.19 and 0.20 eV in PBEsol. Its other charges were started only there, and on another site its levels may differ. Of the five sites that As has, only three were calculated.", "Aligned by the mean electrostatic potential, HSE06's valence-band top lies 0.23 eV below r²SCAN's, and its conduction-band bottom 0.16 eV above r²SCAN's, whose gap is 0.63 eV with the supercell's settings. Unless it is said below, a deep level stays put while those edges move, so its depth changes by that edge's shift.", "No negative state was found to be stable in the gap (though the crossing (0/−1) lies only 0.07 eV inside the conduction band).", "At a charge of +1, it has 2 Be at 2.14 Å and 2 As at 2.40 to 2.43 Å, where As had 2 Be at 2.21 Å and 2 As at 2.43 Å. At a charge of 0, with one unpaired electron and 54% of the atoms' spin on one As and one S, it has 2 Be at 2.11 Å and 1 As at 2.42 Å, where As had 2 Be at 2.21 Å and 2 As at 2.43 Å (of which 1 As is now 2.66 Å away).", "At a charge of +1 the defect can capture an electron from the conduction-band bottom, which frees 0.60 eV. The atoms then move, by 1.9 amu^½ Å in mass-weighted distance, and give 0.15 eV to phonons, so the emission peaks at 0.45 eV. By the forces that set off that motion, the phonons' mean energy is 26 meV, and so the Huang–Rhys factor is 5.9. That makes the band 0.15 eV wide at half its height in the cold, and 0.22 eV at 300 K. The two states' parabolas cross 0.34 eV up, which is the classical barrier to capture without light. Any error in HSE06's gap passes into these energies. Stiff modes rule the phonons' mean energy, so the Huang–Rhys factor is a lower bound. In our tests in GaN, this method's emission peaks were 0.15 to 0.9 eV too low.", "At a charge of −1 the extra electrons spread widely from each of the search's usual starting structures that settled in PBEsol, whose conduction band lies too low. So four distorted starting structures were relaxed again at a k-point where that band lies 0.59 eV higher. None gave a settled structure with those electrons localised in the gap. A DX centre isn't ruled out.", "At a charge of −1, where it isn't stable, the last carriers may be the band's own, which only so small a cell holds near the defect. Only the nearest neighbours are listed, so longer bonds may be left out.", "The remaining notes are on the crystal's structure and ground state.", "At its size, the gap in r²SCAN is typically 20 to 40% too narrow, by our tests, and can be under half the real one."]}, "run_times": {"this_property": ["Our DFT code, r²SCAN single point (24 atoms, 18 k-points): 17 s on 4 vCPUs (AMD EPYC).", "Our DFT code, HSE06 single point with band energies, 2 runs (24 atoms, 45 k-points): 4.1 min (bands at 2 k-points) and 4.5 min (bands at 1 k-point) on 32 vCPUs (AMD EPYC).", "Our DFT code, r²SCAN single point with band energies (24 atoms, 45 k-points, bands at 4 k-points): 12 s on 16 vCPUs (AMD EPYC).", "Our DFT code, r²SCAN DFPT Γ-point phonons, permittivity and Born charges with their ground state (24 atoms, 100 k-points, further k-points of its own for the field's response): 5.8 min on 16 vCPUs (AMD EPYC).", "pydefect, finite-size charge corrections, 14 runs: 2 s each on 4 vCPUs (Intel Xeon), summing to 28 s.", "Its runs, timed or not, include those on the perfect crystal, and any on an element, but not those behind its hull of competing phases."]}}